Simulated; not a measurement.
{"reaction": "BH2(iBu) → BH2 + iBu", "what": "Loss of iBu from isobutylborane as a radical, in the gas", "ligands": {"iBu": "isobutyl"}, "about": "Each species is calculated as one uncharged molecule in vacuum, in its lowest form found, whatever its form in a real solid, liquid or vapour. Molecules are chosen to fill series, and some have never been made.", "series": ["Loss of iBu from MH2(iBu) as a radical, in the gas", "Loss of X from BH2X as a radical, in the gas", "Loss of iBu from B(iBu)Z2 as a radical, in the gas"], "method": {"program": "The DFT code, in Gaussian basis sets, with all electrons and scalar relativity (X2C).", "structures": "Shapes, conformers and spins were searched with the learned potential OrbMol-v2. The lowest few of each spin were then relaxed in PBE0-D3(BJ), which also gave the harmonic vibrations. That used x2c-TZVPPall on C and H, and the energies' basis on other atoms.", "energies": "Single points on those structures, each with a search for lower electronic states, in x2c-TZVPPall (quadruple zeta from K on) with added diffuse functions, and with no counterpoise correction. Open shells are unrestricted, and so is a singlet where that lowers it. Each species has the spin that is lowest in ωB97M-V, which is the main method. ωB97M(2) is a double hybrid.", "CCSD(T)": "On restricted Hartree–Fock orbitals, in x2c-TZVPPall, plus MP2's change on going to x2c-QZVPPall with added diffuse functions. Hf to Hg instead have cc-pwCVTZ-PP and cc-pwCVQZ-PP, with core potentials. The valence is correlated, with any shells just under it, and the rest is frozen. It isn't extrapolated to a complete basis.", "thermal_terms": "An ideal gas at 1 bar, of rigid rotors with PBE0-D3(BJ)'s unscaled harmonic vibrations. The entropy of modes under about 100 cm⁻¹ is damped by Grimme's formula. Only one conformer counts, so entropies and free energies of floppy molecules are rough. All the methods share these terms, and the spin–orbit shift.", "charges_and_bond_orders": "Intrinsic charges and spin populations come from the DFT code's own form of intrinsic atomic orbitals, and bond orders are Wiberg–Mayer indices in similar orbitals.", "spin_orbit_coupling": "Only degenerate radicals' first-order lowering is counted, from their PBE0 orbitals, or for a free atom from the DFT code's built-in PBE atom."}, "check_against_measurements": "This reaction counts as unchecked, as the check had too few cases like it. On 36 measured main-group bond enthalpies (nearly all to H, halogens or alkyls, and none of them to Ga or In), ωB97M-V is off by a mean of 10 kJ/mol (3.1%), and passes the marks that were set beforehand.", "check_of_the_search": "Of 139 random reactions that were searched again, with 2.5 times the effort and other random starts, 0 of 263 species and 2 of 32 saddles came out over 4 kJ/mol lower. The largest fall in a barrier was 41 kJ/mol (13%). The reaction enthalpies moved by a mean of 0.1 kJ/mol (0.04%). That leaves out 1 whose repeat hadn't ended.", "products_less_reactants": {"enthalpy_at_298_K_kJ_per_mol": {"ωB97M-V": 439.5, "PBE0-D3(BJ)": 422.4, "r²SCAN-D4": 402.6, "ωB97M(2)": 436.3, "CCSD(T)": 426.9}, "agreement": "The 5 values agree on its sign. They span 37 kJ/mol, or 8% of ωB97M-V's.", "its_parts_kJ_per_mol": {"ωB97M-V electronic energy": 459.6, "spin–orbit shift": 0.0, "PBE0-D3(BJ) zero-point energy": -26.7, "heating to 298 K": 6.7}, "PBE0-D3(BJ)_entropy_at_298_K_J_per_mol_K": 166, "ωB97M-V_Gibbs_energy_at_1_bar_kJ_per_mol": {"298 K": 390, "500 K": 356, "700 K": 322}, "D3(BJ)_dispersion's_part_of_PBE0's_value_kJ_per_mol": 6.1}, "the_broken_bond_in_PBE0-D3(BJ)": {"ligand": "iBu", "distances_Å": {"B–C": 1.548}, "bond_order": 1.08, "relaxed_force_constant_N_per_m": 384, "ligand's_intrinsic_charge_e": -0.09, "ligand's_Bader_charge_e": -0.65, "electronic_energy_to_part_the_unrelaxed_fragments_kJ_per_mol": 487, "their_relaxation_afterwards_kJ_per_mol": {"the rest": -4, "the ligand": -40}}, "ceilings_on_the_rate": {"method": "A rough ceiling, as no path was searched: the equilibrium constant, times the rate at which the two products would rejoin if every collision of hard spheres 5 Å across did so, and at most kT/h. A barrier to rejoining, a change of spin or the need to line up makes the real rate lower, perhaps by powers of ten. It's the forward rate alone, in the high-pressure limit, so a small molecule at a reactor's pressure can be far slower, and a surface far faster. The rates aren't checked against measurements, and an error of 10 kJ/mol changes one 8-fold at 300 °C. The methods share their entropies, whose error can be tenfold too, and isn't in the spread.", "200 °C": {"log10_of_the_rate_per_s": {"ωB97M-V": -29.7, "PBE0-D3(BJ)": -27.8, "r²SCAN-D4": -25.7, "ωB97M(2)": -29.4, "CCSD(T)": -28.3}, "spread_across_methods_in_powers_of_ten": 4.1, "in_ωB97M-V": {"set_by": "the products' parting", "ΔH_kJ_per_mol": 441, "log10_of_the_prefactor_of_exp(−ΔH/RT)_per_s": 19.0}}, "300 °C": {"log10_of_the_rate_per_s": {"ωB97M-V": -21.3, "PBE0-D3(BJ)": -19.7, "r²SCAN-D4": -17.9, "ωB97M(2)": -21.0, "CCSD(T)": -20.1}, "spread_across_methods_in_powers_of_ten": 3.4, "in_ωB97M-V": {"set_by": "the products' parting", "ΔH_kJ_per_mol": 441, "log10_of_the_prefactor_of_exp(−ΔH/RT)_per_s": 18.9}}, "400 °C": {"log10_of_the_rate_per_s": {"ωB97M-V": -15.3, "PBE0-D3(BJ)": -14.0, "r²SCAN-D4": -12.5, "ωB97M(2)": -15.1, "CCSD(T)": -14.3}, "spread_across_methods_in_powers_of_ten": 2.9, "in_ωB97M-V": {"set_by": "the products' parting", "ΔH_kJ_per_mol": 441, "log10_of_the_prefactor_of_exp(−ΔH/RT)_per_s": 18.9}}}, "species": [{"species": "BH2(iBu)", "name": "isobutylborane", "formula": "C4H11B", "spin": "singlet", "starts_relaxed": {"by the learned potential": 32, "by DFT, until clearly higher": 2}, "in_PBE0-D3(BJ)": {"bonds_to_the_centre": [{"ligand": "H", "count": 2, "distances_Å": {"B–H": 1.198}, "bond_order": 0.98, "relaxed_force_constant_N_per_m": 368, "ligand's_intrinsic_charge_e": 0.02}, {"ligand": "iBu", "count": 1, "distances_Å": {"B–C": 1.548}, "bond_order": 1.08, "relaxed_force_constant_N_per_m": 384, "ligand's_intrinsic_charge_e": -0.09}], "angles_degrees": {"C–B–H": [120, 121], "H–B–H": [118]}, "centre's_charge_e": {"intrinsic": 0.06, "Bader": 1.93}, "dipole_moment_D": 0.67, "highest_filled_level_eV": -8.66, "orbital_gap_eV": 7.43, "zero_point_energy_kJ_per_mol": 370.7, "entropy_at_298_K_J_per_mol_K": 342, "strongest_harmonic_infrared_bands_[cm⁻¹,km/mol]": [[2561, 115], [2637, 146], [3032, 42], [3106, 64], [3116, 68]], "atoms_Å": "B 0.000 0.000 0.000; H -0.255 0.485 -1.065; H 0.516 0.694 0.831; C -1.324 -1.449 2.515; C -0.185 -2.024 1.686; C -0.194 -3.544 1.736; C -0.258 -1.505 0.254; H -1.301 -0.356 2.517; H -2.291 -1.762 2.109; H -1.274 -1.786 3.553; H 0.758 -1.672 2.121; H 0.641 -3.966 1.172; H -1.119 -3.937 1.302; H -0.127 -3.912 2.762; H -1.179 -1.845 -0.238; H 0.538 -1.972 -0.359"}}, {"species": "BH2", "name": "boron dihydride", "formula": "H2B", "spin": "doublet", "⟨S²⟩_in_ωB97M-V": 0.751, "starts_relaxed": {"by the learned potential": 8, "by DFT, until clearly higher": 3}, "in_PBE0-D3(BJ)": {"bonds_to_the_centre": [{"ligand": "H", "count": 2, "distances_Å": {"B–H": 1.191}, "bond_order": 1.0, "relaxed_force_constant_N_per_m": 385, "ligand's_intrinsic_charge_e": 0.03}], "angles_degrees": {"H–B–H": [129]}, "centre's_charge_e": {"intrinsic": -0.07, "Bader": 1.27}, "centre's_intrinsic_spin_population": 1.02, "dipole_moment_D": 0.5, "highest_filled_level_eV": -6.16, "orbital_gap_eV": 3.82, "zero_point_energy_kJ_per_mol": 37.8, "entropy_at_298_K_J_per_mol_K": 194, "strongest_harmonic_infrared_bands_[cm⁻¹,km/mol]": [[978, 8], [2583, 14], [2755, 93]], "atoms_Å": "B 0.000 0.000 0.000; H -1.164 -0.142 0.206; H 0.718 -0.601 -0.736"}}, {"species": "iBu", "name": "isobutyl radical", "formula": "C4H9", "smiles": "[CH2]C(C)C", "spin": "doublet", "⟨S²⟩_in_ωB97M-V": 0.753}], "run_times": ["search over shapes, conformers and spins, with the learned potential OrbMol-v2, 3 runs (3 to 16 atoms): 11 to 81 s each on 4 vCPUs (AMD EPYC).", "PBE0-D3(BJ) relaxations and vibrations, in the DFT code, 3 runs (3 to 16 atoms): 30 to 109 s each on 4 vCPUs (AMD EPYC).", "single points in four functionals, with PBE0's charges and bond orders, in the DFT code, 3 runs (3 to 16 atoms): 19 to 66 s each on 4 vCPUs (AMD EPYC).", "CCSD(T) in a triple-zeta basis, and MP2 in a quadruple-zeta one, in the DFT code (16 atoms): 50 s on 16 vCPUs (AMD EPYC).", "CCSD(T) in a triple-zeta basis, and MP2 in a quadruple-zeta one, in the DFT code (3 atoms): 8 s on 4 vCPUs (AMD EPYC).", "CCSD(T) in a triple-zeta basis, and MP2 in a quadruple-zeta one, in the DFT code (13 atoms): 80 s on 8 vCPUs (AMD EPYC).", "PBE0-D3(BJ) single points of the two unrelaxed fragments, in the DFT code (3 atoms): 5 s on 4 vCPUs (AMD EPYC)."]}